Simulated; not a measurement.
{"formula": "Be2Sn2As3P", "space_group": "C2", "property": "point defect", "of": {"defect": "Sn vacancy"}, "method": {"name": "HSE06 supercell at one k-point, with the atoms held where r²SCAN left them after a search in PBEsol, and corrected for its size", "program": "VASP 6.6.1, with our DFT code for the band gap and the permittivities, and pydefect 0.10.1 for the correction"}, "notes": ["Charges from +2 to −4 were calculated, in a supercell of 48 atoms whose images lie 10.4 Å apart. There, at one mean-value k-point, away from Γ, VASP relaxed 57 defect structures with PBEsol, and then, with r²SCAN, the best at each charge that the defect held. A relaxation stops, often at its first step in the second functional, once it is predicted to gain under 4 meV more in the first or 8 meV in the second, and that gain is counted. One that runs out of steps may have up to 50 meV left. The size correction (after Kumagai and Oba) uses a static permittivity of 12.8 to 13.1 by axis.", "At a charge of −2 or above, the vacancy's holes can bond the anions around it in many ways. So further starting structures brought those anions together, or moved one towards the empty site. The most promising new structures, if any, were also relaxed in r²SCAN, and count where it finds them clearly lower. A still lower one isn't ruled out."], "caution": "Some of these results are doubtful; see the notes after them.", "values": {"host_band_gap_eV": 1.36, "stable_charges": [1, 0], "transition_levels": [{"charges": "+1/0", "above_valence_band_eV": 0.16, "below_conduction_band_eV": 1.2}]}, "structure": {"cell": {"a": 12.473, "b": 5.562, "c": 5.561, "beta": 116.28}, "sites": [["Be", "4c", 0.1214, 0, 0.3804], ["Sn", "4c", 0.1241, 0.4876, 0.87], ["As", "2a", 0, 0.7955, 0], ["As", "4c", 0.2499, 0.7439, 0.6952], ["P", "2b", 0, 0.1954, 0.5]], "relaxed_in": "r²SCAN", "starting_structure": "a calculated one from the Open Quantum Materials Database"}, "ground_state": {"method": "r²SCAN", "program": "our DFT code", "energy_above_hull_meV_per_atom": 3, "magnetic_order": "none"}, "notes_on_the_results": {"notes": ["VASP then ran HSE06 on six of the defect's structures and on the perfect cell, with the atoms held. Those are the states that were stable in r²SCAN or might become so, and the hybrid hasn't tested any other charge. The valence-band top is the perfect cell's highest level, moved by r²SCAN's step from its k-point to the true top, and the gap of 1.4 eV is HSE06's by our DFT code. These values leave out spin–orbit coupling, which narrows the ground state's gap by 0.09 eV.", "As the Fermi level rises through the gap, the defect's charge goes from +1 to 0. (+1/0) lies 0.16 eV above the valence-band top and 1.20 eV below the conduction-band bottom. No negative state was found to be stable in the gap (though the crossing (0/−3) lies only 0.15 eV inside the conduction band).", "Counting from the valence-band top, the study from r²SCAN's energies, in the same gap, has (+1/0) at 0.13 eV.", "At a charge of 0, one As atom nearby moves 2.5 Å, into the empty site, and then has 1 P at 2.43 Å and 2 As at 2.52 Å. At a charge of +1, with one unpaired electron and 39% of the atoms' spin on one Sn, one As atom nearby moves 2.5 Å, into the empty site, and then has 1 P at 2.40 Å and 2 As at 2.50 to 2.53 Å.", "At a charge of 0 and +1 it has in effect become As on Sn's site beside a vacancy of As. No barrier to that change was calculated, so a plain vacancy may persist, with other levels. Only the nearest neighbours are listed, so longer bonds may be left out.", "The remaining notes are on the crystal's structure and ground state.", "At its size, the gap in r²SCAN is typically 20 to 40% too narrow, by our tests, and can be under half the real one."], "on_the_method": {"known_error": "This sort of defect wasn't checked systematically, but donors' levels deeper than 0.1 eV were 0.3 eV from measured ones on average, and anion vacancies' 0.5 eV."}}, "run_times": {"this_property": ["Our DFT code, r²SCAN single point (8 atoms, 48 k-points): 5 s on 4 vCPUs (AMD EPYC 9R45).", "Our DFT code, HSE06 single point with band energies (8 atoms, 5×5×5 k-mesh, bands at 3 k-points): 2.9 min on 16 vCPUs (AMD EPYC).", "Our DFT code, r²SCAN single point with band energies (8 atoms, 135 k-points, bands at 4 k-points): 10 s on 4 vCPUs (Intel Xeon 6975P-C).", "Our DFT code, r²SCAN DFPT Γ-point phonons, permittivity and Born charges with their ground state (8 atoms, 128 k-points, 432-point k-mesh for the density and further k-points of its own for the field's response): 55 s on 16 vCPUs (AMD EPYC).", "pydefect, finite-size charge corrections, 55 runs: 1 to 4 s each on 4 vCPUs (AMD EPYC), summing to 2.2 min.", "Its runs, timed or not, include those on the perfect crystal, and the semilocal search for the defect's structures."]}}